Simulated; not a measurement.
{"formula": "TaPt3", "space_group": "P2_1/m", "property": "relaxed structure and ground state", "method": {"name": "rev-vdW-DF2", "program": "VASP 6.6.1", "in_general": "The crystal is relaxed with density functional theory in VASP, a plane-wave PAW code, using rev-vdW-DF2, a nonlocal van der Waals functional, with spin. DFT starts from a learned potential's guess (PET-MAD or PET-OMat) where that lies near the starting structure, and from the starting structure too where the guess goes far. A few collinear magnetic orders are tried wherever a moment survives, and the relaxation keeps the starting symmetry unless such an order lowers it. All this is at 0 K, for perfectly ordered crystals, without zero-point energy, spin–orbit coupling or a Hubbard U. VASP gives the energies, forces and stresses, and our own optimiser moves the atoms and the cell, with the stress corrected for the finite cutoff."}, "values": {"volume_Å3_per_atom": 15.68, "density_g_per_cm3": 20.28, "formation_energy_eV_per_atom": -0.729, "band_gap_eV": 0.0, "magnetic_order": "none"}, "structure": {"cell": {"a": 4.903, "b": 5.573, "c": 9.342, "beta": 100.62}, "sites": [["Ta", "2e", 0.1214, 0.25, 0.3774], ["Ta", "2e", 0.2878, 0.25, 0.8728], ["Pt", "2e", 0.7076, 0.25, 0.1281], ["Pt", "2e", 0.8921, 0.25, 0.6242], ["Pt", "4f", 0.2084, 0.0013, 0.1229], ["Pt", "4f", 0.38, -0.0012, 0.6257]], "relaxed_in": "rev-vdW-DF2", "starting_structure": "a measured one from the Crystallography Open Database", "before_relaxation": {"space_group": "P2_1/m", "cell": {"a": 4.869, "b": 5.537, "c": 9.267, "beta": 100.59}, "sites": [["Ta", "2e", 0.125, 0.25, 0.375], ["Ta", "2e", 0.2917, 0.25, 0.875], ["Pt", "2e", 0.7083, 0.25, 0.125], ["Pt", "2e", 0.875, 0.25, 0.625], ["Pt", "4f", 0.2083, 0, 0.125], ["Pt", "4f", 0.375, 0, 0.625]]}}, "measured": ["Measured at an unlisted temperature: a = 4.869 Å, b = 5.537 Å, c = 9.267 Å and β = 100.59° (Transactions of the Metallurgical Society of AIME 233, 855, 1965; COD 1523695). The relaxed volume is 2.2% larger. In the measured cell, the relaxed fractional coordinates put every atom within 0.09 Å of its measured place."], "notes_on_the_results": {"notes": ["Relaxed TaPt₃: space group P2_1/m, 16 atoms in the primitive cell, 15.68 Å³ per atom, 20.28 g/cm³", "Neighbours: Ta1 has 12 Pt at 2.74 to 2.85 Å [anticuboctahedron]. Ta2 has 12 Pt at 2.74 to 2.85 Å [cuboctahedron]. Pt1 has 8 Pt (2 at 2.79, 2 at 2.81 and 4 at 2.83 Å) and 4 Ta (3 at 2.79 and 1 at 2.85 Å) [cuboctahedron]. Pt2 has 4 Ta (2 at 2.74 and 2 at 2.79 Å) and 8 Pt at 2.77 to 2.88 Å [anticuboctahedron]. Pt3 has 8 Pt at 2.77 to 2.87 Å and 4 Ta at 2.80 to 2.85 Å [cuboctahedron]. Pt4 has 8 Pt at 2.77 to 2.88 Å and 4 Ta (1 at 2.80, 1 at 2.81 and 2 at 2.82 Å) [anticuboctahedron]. The shortest Ta–Ta distance is 3.93 Å.", "Formation energy: −0.729 eV per atom, from bcc Ta (space group Im-3m) and fcc Pt (space group Fm-3m).", "Magnetism: no moments. No lower state came from starting with parallel spins.", "Band gap (rev-vdW-DF2): none, so it is a metal. The density of states at the Fermi level, averaged over about 0.1 eV, is 0.36 per eV per atom."]}, "run_times": {"this_calculation": ["The learned potential PET-MAD, first guess at the structure, which DFT may not use (16 atoms): 11 s on 4 vCPUs (AMD EPYC).", "VASP, rev-vdW-DF2 single point, 4 runs (16 atoms): from 64 s (24 k-points, spin-polarised, light settings) to 3.0 min (192 k-points) on 32 vCPUs, summing to 8.2 min.", "The learned potential PET-OMat, finite-difference Hessian to precondition DFT's relaxation (16 atoms): 10 s on 4 vCPUs (Intel Xeon).", "VASP, rev-vdW-DF2 relaxation (16 atoms, 90 k-points, 4 steps): 6.5 min on 32 vCPUs (Intel Xeon).", "VASP, rev-vdW-DF2 single point with band energies (16 atoms, 192 k-points, bands at 168 k-points): 9.4 min on 32 vCPUs (AMD EPYC).", "Together these used 13 vCPU-hours."]}}